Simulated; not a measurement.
{"formula": "C12H14Cl8N2Sb2", "space_group": "P-1", "property": "Bader charges", "method": {"name": "r²SCAN+rVV10, with Bader's analysis of the density", "program": "our DFT code", "known_error": "In our tests on over 100 crystals, our DFT code's and VASP's mean charges of an element differed by 0.01 e in the median, and by about 0.3 e at most, in perchlorates, where our DFT code's match a calculation with all the electrons."}, "notes": ["Sites are numbered by element in the order of the structure's list, and are given only where an element's atoms differ by 0.05 e or more.", "A Bader charge is not an oxidation state: in a salt it's usually smaller, and in an alloy it also counts how the atoms share the space.", "Our own script averages the atoms' charges, and gives any maximum of the density on a bond between two like atoms of a non-metal or metalloid to those atoms.", "The values leave out spin–orbit coupling."], "caution": "The crystal's structure or ground state is in some doubt; see the notes after the results.", "structure": {"cell": {"a": 5.656, "b": 9.294, "c": 11.575, "alpha": 66.43, "beta": 91.19, "gamma": 78.07}, "sites": [["N", "2i", 0.0178, 0.1679, 0.1704], ["H", "2i", -0.1323, 0.3476, -0.0083], ["H", "2i", 0.0002, 0.8444, 0.0061], ["H", "2i", 0.1917, 0.2771, 0.011], ["H", "2i", 0.2074, 0.9761, 0.8426], ["H", "2i", 0.2328, 0.0989, 0.6137], ["H", "2i", 0.2366, 0.3083, 0.1964], ["H", "2i", 0.2311, 0.1994, 0.4263], ["Sb", "2i", 0.477, 0.4086, 0.6893], ["C", "2i", 0.0006, 0.0366, 0.4304], ["C", "2i", 0.0202, 0.2421, 0.0323], ["C", "2i", 0.114, 0.9426, 0.778], ["C", "2i", 0.1258, 0.0094, 0.6493], ["C", "2i", 0.1366, 0.2175, 0.2439], ["C", "2i", 0.1305, 0.1544, 0.373], ["Cl", "2i", 0.0935, 0.5964, 0.3003], ["Cl", "2i", 0.4287, 0.5296, 0.8476], ["Cl", "2i", 0.4318, 0.7213, 0.4895], ["Cl", "2i", 0.438, 0.8691, 0.1413]], "relaxed_in": "r²SCAN+rVV10", "starting_structure": "a measured one from the Crystallography Open Database"}, "values": {"mean_charges_e": {"N": -1.34, "H": 0.12, "Sb": 1.68, "C": 0.23, "Cl": -0.63}, "charges_of_unlike_sites_e": {"H1": 0.1, "H2": 0.08, "H3": 0.09, "H4": 0.15, "H5": 0.12, "H6": 0.15, "H7": 0.14, "C1": 0.04, "C2": 0.28, "C3": 0.48, "C4": 0.04, "C5": 0.48, "C6": 0.03, "Cl1": -0.6, "Cl2": -0.64, "Cl3": -0.67, "Cl4": -0.63}, "mean_basin_volumes_Å3": {"N": 10.7, "H": 6.1, "Sb": 20.5, "C": 10.6, "Cl": 32.6}}, "ground_state": {"method": "r²SCAN+rVV10", "program": "our DFT code", "energy_above_hull_meV_per_atom": 141, "magnetic_order": "none"}, "notes_on_the_results": {"notes": ["The remaining notes are on the crystal's structure and ground state.", "In our tests on crystals of molecules, so narrow a gap in r²SCAN+rVV10 was typically 25 to 40% narrower than HSE06's, which may itself be too narrow."]}, "run_times": {"this_property": ["Our DFT code, r²SCAN+rVV10 single point with Bader charges (38 atoms, 80 k-points): 14 s on 16 vCPUs (AMD EPYC)."]}}